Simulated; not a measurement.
{"formula": "ZrV2", "space_group": "P6_3/mmc", "property": "magnetocrystalline anisotropy and orbital moments", "method": {"name": "r²SCAN with spin–orbit coupling, in the projected form, by second variation, summed by tetrahedra, without the spins' canting", "program": "dft", "known_error": "On 20 ferromagnetic metals in our tests, given their measured structures and orders, it had the measured easy direction for 16 and the anisotropy constant within a factor of two for 10, but another order can reverse its sign. r²SCAN has no unique form for spins that can tilt. On 60 random magnets with small cells, in the DFT code but with smearing, older PAW data and coarser k-meshes, the spin–orbit part in its multicollinear form, which we trust less, differed from the projected form's by a median of 21%, and had the other sign for 6."}, "notes": ["The anisotropy field is 2K/M, the magnetic hardness is √(K/μ₀M²), and the bound on the energy product is for a coercivity as large as that field.", "The anisotropy is for 0 K, and includes the dipolar energy. We haven't tested the orbital moments against measurements.", "The remaining notes are on the crystal's structure and ground state.", "r²SCAN can give a metal moments that are too large, or that the real one lacks, and can choose the wrong order."], "caution": "The crystal's structure or ground state is in some doubt; see the notes after the results.", "values": {"anisotropy_constant_MJ_per_m3": 0.1, "anisotropy_energy_meV_per_magnetic_atom": 0.017, "easy_axis": "c", "direction_is_clear_of_the_k_point_error": true, "anisotropy_field_T": 1.2, "magnetic_hardness_parameter": 1.59, "bound_on_the_energy_product_kJ_per_m3": 10, "spin_magnetisation_T": 0.23, "orbital_moments_μB": {"spins along c": {"Zr": 0.003, "V1": -0.034, "V2": -0.018}, "spins along a": {"Zr": 0.002, "V1": -0.022, "V2": -0.021}}}, "structure": {"cell": {"a": 5.211, "c": 8.687}, "sites": [["Zr", "4f", "1/3", "2/3", 0.0649], ["V", "2a", 0, 0, 0], ["V", "6h", 0.8328, 0.6656, 0.25]], "relaxed_in": "r²SCAN", "starting_structure": "a calculated one from the Materials Project"}, "ground_state": {"method": "r²SCAN", "program": "dft", "energy_above_hull_meV_per_atom": null, "magnetic_order": "ferrimagnetic", "kind_of_order_is_decided_in_this_method": false}, "notes_on_the_results": {"notes": ["In the calculated order, spins are parallel out to 2.61 Å, and opposed in all of the V1–V2 pairs at 2.64 Å. An element's sites are numbered as they come in the structure. The real crystal's pattern can be another.", "Spin–orbit coupling is added to the collinear state by second variation. In r²SCAN the spin moments within atomic spheres are V1 −1.43, V2 0.96 μB.", "The easy axis is c. Spins at right angles to it, along a, cost 0.0166 meV per magnetic atom more, so K = 0.104 MJ/m³, to within about 0.030 from the k-points and how they are summed.", "In meV per magnetic atom, the energy along a less that along c is made of +0.0274 from spin–orbit coupling in second variation with smearing, +0.0061 from removing the smearing and −0.0169 from the dipolar fields between the atoms (without a sample's shape). Half the change in each element's spin–orbit energy is Zr +0.0202, V +0.0068. That splits what two elements cause together equally between them, and would add up to the first part if second order were exact.", "Orbital moments are means over a site's atoms, projected on orthogonalised (Löwdin) atomic orbitals, in second variation, and positive where parallel to the atom's spin.", "The dipolar part is summed over the spin density of the run without spin–orbit coupling. It leaves out each atom's field on itself, taking an atom to be all the points that lie nearest to it. With touching spheres as the atoms, it would be −0.0176 meV per magnetic atom, in place of −0.0169.", "In its projected form, r²SCAN sees the spin density only along the direction that is being tested, so a tilt of the spins away from that direction has no exchange field. Symmetry lets the spins cant when they lie along some of these directions. The projected form leaves out the energy of that canting, which can exceed the whole anisotropy, and reverse its sign.", "The finest k-mesh has 1,960 points. The directions' energies are summed on it by tetrahedra, which have no smearing but converge more slowly with the k-mesh. The density, the spin and orbital moments and the elements' shares have a Gaussian smearing of 0.1 eV. The PAW data and the cutoff, of 429 eV, are the defaults of the DFT code.", "The remaining notes are on the crystal's structure and ground state.", "The magnetic order is undecided, since the lowest states are too close to rank with confidence.", "The energy above the hull isn't given."]}, "run_times": {"this_property": ["r²SCAN single point (12 atoms, 245 k-points, spin-polarised): 55 s on 4 vCPUs (Intel Xeon).", "NumPy and SciPy, dipolar sum over the spin density: 16 s on 4 vCPUs (Intel Xeon).", "r²SCAN single point with force-theorem magnetic anisotropy, continued from the converged state (12 atoms, 245 k-points, 1,960-point k-mesh for the non-self-consistent bands, spin-polarised): 8.3 min on 4 vCPUs (Intel Xeon).", "Together these used 38 vCPU-minutes."]}}